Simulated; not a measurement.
{"formula": "Ba5Al", "space_group": "C2/m", "property": "Bader charges", "method": {"name": "r²SCAN, with Bader's analysis of the density", "program": "our DFT code", "known_error": "In our tests on over 100 crystals, our DFT code's and VASP's mean charges of an element differed by 0.01 e in the median, and by about 0.3 e at most, in perchlorates, where our DFT code's match a calculation with all the electrons."}, "notes": ["Sites are numbered by element in the order of the structure's list, and are given only where an element's atoms differ by 0.05 e or more.", "A Bader charge is not an oxidation state: in a salt it's usually smaller, and in an alloy it also counts how the atoms share the space.", "Our own script averages the atoms' charges, and gives any maximum of the density on a bond between two like atoms of a non-metal or metalloid to those atoms."], "caution": "Some of these results are doubtful; see the notes after them.", "values": {"mean_charges_e": null}, "structure": {"cell": {"a": 15.326, "b": 4.379, "c": 11.033, "beta": 115.11}, "sites": [["Ba", "2a", 0, 0, 0], ["Ba", "4i", 0.3395, 0, 0.234], ["Ba", "4i", 0.3751, 0, 0.6203], ["Al", "2c", 0, 0, 0.5]], "relaxed_in": "r²SCAN", "starting_structure": "a calculated one from the Alexandria database"}, "ground_state": {"method": "r²SCAN", "program": "our DFT code", "energy_above_hull_meV_per_atom": 32, "magnetic_order": "ferromagnetic"}, "notes_on_the_results": {"notes": ["A run for this analysis departs from the ground state's: a moment differs by 0.24 μB. So one of the two isn't converged, or they are in different states. For that reason its figures, which follow, don't count as the crystal's values.", "Bader charges, in e, as each element's mean: Ba +0.40 and Al −2.01.", "Where an element's atoms differ, their charges by site are: Ba1 +0.00, Ba2 +0.58 and Ba3 +0.43.", "The atoms' regions have mean volumes, in Å³, of: Ba 55.2 and Al 59.1.", "The remaining notes are on the crystal's structure and ground state.", "DFT often gives a metal weak moments that the real one lacks, so this one's may not be real."]}, "run_times": {"this_property": ["Our DFT code, r²SCAN single point with Bader charges, 2 runs (6 atoms, 288 k-points, spin-polarised): 1.7 to 2.3 min each on 16 vCPUs (AMD EPYC)."]}}